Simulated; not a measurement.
{"series": "The residual resistivity of Al (fcc) with Ga on sites of Al", "what_changes": "their number", "about": "These values are gathered from the members' own records, and the series may have further members that aren't given here. A pair of members is compared in the methods that have both. The methods disagree on it if two put it in opposite orders, each by more than any stated margin, and it's otherwise too close to tell if one is within that margin. Signs are counted likewise. A percentage is null where the mean size is within the margin. Agreement between methods doesn't show that they're right.", "quantities": [{"quantity": "the residual resistivity, in µΩ·cm", "methods_and_checks": ["The Kubo–Greenwood formula on plane-wave DFT in VASP, with our own extrapolation from an added scattering rate η to none, in three random supercells of about 200 sites, with their atoms at rest after relaxations by a learned potential and then PBEsol. The cells' scatter leaves a value unsure by several per cent or more, in all the methods alike, so close members' order is unsure. We didn't calculate whether a crystal would hold so much disorder. We compared about 680 of our results with about 3 defects for each 100 sites, in PBEsol, with the dilute limit by another method and program, which they needn't match exactly. In hosts with ample carriers, about 530 defects with no spin gave a median of 0.99 times that limit, with four fifths between 0.78 and 1.22 times, and all between 0.3 and 2.5. Another 70 weak scatterers, whose limit is under 5 µΩ·cm, gave 0.8 to 2.3 times, and 34 that were run with spin 0.2 to 1.9. In semimetals and other hosts with few carriers, 46 gave 0.1 to 3.3 times. That leaves out the cases that we call unresolved and ten whose guests lay in another place, and no larger amount was compared. The functionals share these errors, so their spread is no bound on them. This method narrowly passed its lab check on crystals. r²SCAN (or PBEsol, for three with moments) was off by a factor of 1.32 on average, where our limit for passing is 1.35, against the measured residual resistivities of 21 crystals with 2 to 26% of vacancies or solutes. It gave 0.6 to 1.3 times the measured value, but 3.5 times for one nitride whose perfect crystal is unstable. It put in the right order all ten pairs that differ only in amount, and whose measured values differ by over 20%. None had interstitials or exchanged atoms, and none was of NiAl, TiN, Ru, Mo, Rh or Ir."], "members": [{"member": "5.8 for each 100 of all its sites", "note": "In PBEsol and LDA a higher range of η moves the value by over 20%.", "r²SCAN": 1.3, "PBEsol": 1.1, "LDA": 1.1}, {"member": "25.0 for each 100 of all its sites", "note": "A cell changed its shape by 4%, which a film's surroundings might not allow.", "r²SCAN": 3.3, "PBEsol": 2.9, "LDA": 2.9}], "agreement": {"margin": 2.0, "all methods": {"on_each_member's_sign": {"agree": 1, "disagree": 0, "too_close_to_tell": 1}, "on_each_pair's_order": {"agree": 0, "disagree": 0, "too_close_to_tell": 1}}, "PBEsol against r²SCAN": {"on_each_member's_sign": {"agree": 1, "disagree": 0, "too_close_to_tell": 1}, "on_each_pair's_order": {"agree": 0, "disagree": 0, "too_close_to_tell": 1}, "mean_difference": -0.3, "mean_absolute_difference_as_percent_of_the_mean_size": 13.0, "mean_absolute_difference_in_changes_between_members_as_percent_of_their_mean_size": null}, "LDA against r²SCAN": {"on_each_member's_sign": {"agree": 1, "disagree": 0, "too_close_to_tell": 1}, "on_each_pair's_order": {"agree": 0, "disagree": 0, "too_close_to_tell": 1}, "mean_difference": -0.3, "mean_absolute_difference_as_percent_of_the_mean_size": 13.0, "mean_absolute_difference_in_changes_between_members_as_percent_of_their_mean_size": null}}}]}